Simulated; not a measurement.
{"formula": "NbPtSi", "space_group": "Pnma", "property": "vacancy", "of": {"defect": "Pt vacancy", "charge": 0}, "method": {"name": "r²SCAN supercell, relaxed in a fixed cell", "program": "dft", "known_error": "In 25 pure metals the vacancy's energy was 0.3 eV from the measured one on average and up to 1.1 eV off; no alloy or metallic compound was checked, and of magnetic compounds only two oxides, whose O vacancies were 0.3 and 0.9 eV too high."}, "notes": ["It is in a supercell of 48 atoms that repeats every 9.8 Å.", "In the compound the chemical potential of Pt is at most its element's, and wherever it is lower, the vacancy costs less by as much.", "The values leave out spin–orbit coupling."], "values": {"formation_energy_with_its_atom_put_in_its_element_eV": 1.99, "the_same_with_no_atom_moved_eV": 2.65, "element_as": "fcc Pt (space group Fm-3m)", "change_of_net_moment_muB": 0.0}, "structure": {"cell": {"a": 6.465, "b": 3.818, "c": 7.383}, "sites": [["Nb", "4c", 0.0267, 0.25, 0.1638], ["Pt", "4c", 0.1514, 0.25, 0.5656], ["Si", "4c", 0.27, 0.25, 0.8737]], "relaxed_in": "r²SCAN", "starting_structure": "a measured one from the Crystallography Open Database"}, "ground_state": {"method": "r²SCAN", "program": "dft", "energy_above_hull_meV_per_atom": 0, "magnetic_order": "none"}, "notes_on_the_results": {"notes": ["Relaxing moves the nearest atoms: 4 Si by 0.09 to 0.25 Å inwards.", "A learned potential (PET-OMat) gave DFT its first guess, and found no other low minimum by pushing the atoms around this vacancy."]}, "run_times": {"this_property": ["The learned potential PET-OMat, relaxations of a supercell with a vacancy (47 atoms, 1 defect position): 19 s on 16 vCPUs (AMD EPYC).", "r²SCAN relaxation in a fixed cell, 2 runs (3×3×3 k-mesh): 38 s (48 atoms, 5 steps) and 42 s (47 atoms, 6 steps) on 16 vCPUs (AMD EPYC).", "r²SCAN single point, 5 runs: from 13 s (12 atoms, 864 k-points) to 1.7 min (47 atoms, 6×6×6 k-mesh) on 16 vCPUs (AMD EPYC), summing to 3.8 min.", "r²SCAN single point (12 atoms, 108 k-points): 11 s on 4 vCPUs (AMD EPYC).", "Together these used 88 vCPU-minutes.", "Its runs, timed or not, include those on the perfect crystal, but not any shared ones behind its element's energy."]}}